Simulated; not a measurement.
{"formula": "CsNaTiF6", "space_group": "Pbcm", "property": "spin–orbit splittings at the band edges", "method": {"name": "r²SCAN with spin–orbit coupling", "program": "dft", "known_error": "In our tests on 11 semiconductors with no atom heavier than tellurium, r²SCAN's split-off energies were typically 5% under the measured ones (in Carrier and Wei, arXiv:cond-mat/0403409), while its gaps are usually too narrow, and its spin splittings have had only one test against measurement (Sakano et al., arXiv:1205.3005)."}, "notes": ["The bands, and so the gap, were made self-consistent with spin–orbit coupling, with no atom moved.", "The crystal has an inversion, which with time reversal keeps every level twofold, so no band's spins are split.", "Coordinates of k are in the reciprocal axes of the conventional cell.", "The remaining notes are on the crystal's structure and ground state.", "The gap of a halide in r²SCAN is typically 25 to 35% too narrow, by our tests."], "structure": {"cell": {"a": 6.591, "b": 10.915, "c": 8.315}, "sites": [["Cs", "4c", 0.1675, 0.25, 0], ["Na", "4d", 0.2964, 0.5697, 0.25], ["Ti", "4d", 0.273, 0.9233, 0.25], ["F", "4d", -0.002, 0.4751, 0.25], ["F", "4d", 0.182, 0.7606, 0.25], ["F", "4d", 0.3601, 0.0882, 0.25], ["F", "4d", 0.4522, 0.3771, 0.25], ["F", "8e", 0.2697, 0.5751, 0.5258]], "relaxed_in": "r²SCAN", "starting_structure": "a calculated one from the Materials Cloud three-dimensional crystals database, as copied in the data set Massive Atomic Diversity"}, "values": {"r²SCAN_gap_without_the_coupling_eV": 5.39, "r²SCAN_gap_with_the_coupling_eV": 5.38, "valence_top_at": "zone-boundary point k = (0.5, 0, 0)", "conduction_bottom_at": "Γ", "valence_spin_splitting_meV": 0, "valence_spin_splitting_coefficient_α_eV_Å": 0, "conduction_spin_splitting_meV": 0, "conduction_spin_splitting_coefficient_α_eV_Å": 0}, "ground_state": {"method": "r²SCAN", "program": "dft", "energy_above_hull_meV_per_atom": 0, "magnetic_order": "none"}, "notes_on_the_results": {"notes": ["Without the coupling, neither edge is a threefold level that lies clear of the other bands, so no split-off energy is given."]}, "run_times": {"this_property": ["r²SCAN+SOC single point with band energies (36 atoms, 24 k-points, with a search for the band edges over many further k-points): 32 s on 16 vCPUs (AMD EPYC)."]}}